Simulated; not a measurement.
{"formula": "ZnGeAsP", "space_group": "I2_12_12_1", "property": "elastic stiffness", "method": {"name": "r²SCAN, from the stresses under strains of about 1% with the atoms relaxed, at 0 K", "program": "dft", "known_error": "In our tests of r²SCAN on semiconductors and insulators without moments, the bulk modulus was typically 6% from the measured one (167 crystals), and the shear modulus 4%, mostly too high (57)."}, "notes": ["The constants are the independent ones, in Voigt's notation, with x along a and y in the plane of a and b.", "The first three moduli are a polycrystal's, as Hill's means of Reuss's and Voigt's bounds, and they give the sound speeds and the Debye temperature. The hydrostatic bulk modulus is a single crystal's, in the limit of zero pressure. The minimum conductivity is Cahill's estimate of what vibrations alone would carry in the same solid fully disordered, at high temperature, and isn't the crystal's.", "An elastically stable crystal can still have unstable vibrations.", "The remaining notes are on the crystal's structure and ground state.", "The gap in r²SCAN is typically 20 to 30% too narrow, by our tests."], "structure": {"cell": {"a": 5.535, "b": 5.574, "c": 10.973}, "sites": [["Zn", "4c", 0, 0.25, 0.1167], ["Ge", "4c", 0, 0.25, 0.6223], ["As", "4a", 0.7532, 0, 0.25], ["P", "4b", 0.25, 0.9919, 0]], "relaxed_in": "r²SCAN", "starting_structure": "a calculated one from the Materials Project"}, "values": {"bulk_modulus_GPa": 76.9, "shear_modulus_GPa": 49.3, "young_modulus_GPa": 122, "poisson_ratio": 0.24, "elastically_stable": true, "elastic_constants_GPa": {"C11": 121, "C12": 53.4, "C13": 54.6, "C22": 123, "C23": 54.6, "C33": 122, "C44": 63.9, "C55": 62.9, "C66": 62.8}, "density_g_per_cm3": 4.79, "hydrostatic_bulk_modulus_GPa": 76.9, "bulk_modulus_bounds_GPa": [76.9, 76.9], "shear_modulus_bounds_GPa": [47.0, 51.5], "universal_anisotropy_index": 0.48, "bulk_over_shear_modulus": 1.56, "young_moduli_along_x_y_z_GPa": [88.4, 90.1, 88.2], "linear_compressibilities_along_x_y_z_per_TPa": [4.42, 4.3, 4.29], "longitudinal_sound_speed_km_per_s": 5.46, "transverse_sound_speed_km_per_s": 3.21, "mean_sound_speed_km_per_s": 3.56, "debye_temperature_K": 383, "minimum_lattice_thermal_conductivity_W_per_m_K": 0.86}, "ground_state": {"method": "r²SCAN", "program": "dft", "energy_above_hull_meV_per_atom": 7, "magnetic_order": "none"}, "run_times": {"this_property": ["r²SCAN relaxation in a fixed cell for the elastic constants, 6 runs (8 atoms, 128 k-points): from 13 s (4 steps) to 45 s (5 steps) on 16 vCPUs (AMD EPYC), summing to 2.3 min."]}}